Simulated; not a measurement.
{"formula": "HgCdO2", "space_group": "R-3m", "property": "point defect", "of": {"defect": "Cl on O's site"}, "method": {"name": "r²SCAN supercell at one k-point, searched from several starting structures in PBEsol, relaxed in VASP, given its energies by single points in our DFT code, corrected for its size, and set against HSE06's band edges", "program": "VASP 6.6.1 for the supercells' structures, with our DFT code for their energies, our DFT code for the band edges and the permittivity, and pydefect 0.10.1 for the correction", "known_error": "Twenty donors' levels were 0.15 eV from measured ones on average, but the seven deeper than 0.1 eV were 0.4 off and the worst 1.4; formation energies were 0.5 eV off for Schottky and Frenkel pairs, nearly all in halides, and a like calculation of neutral oxygen vacancies was 0.8 eV off. All those tests but the oxygen vacancies' had VASP's energies for the supercells, and not our DFT code's. The cells weren't relaxed again in our DFT code, which would usually change the energies only slightly."}, "notes": ["Charges from +1 to −1 were calculated, in a supercell of 48 atoms whose images lie 9.6 Å apart. There, at one mean-value k-point, away from Γ, VASP relaxed twelve defect structures with PBEsol, and then, with r²SCAN, the best at each charge that the defect held. A relaxation stops, often at its first step in the second functional, once it is predicted to gain under 4 meV more in the first or 8 meV in the second, and that gain is counted. One that runs out of steps may have up to 50 meV left. The size correction (after Kumagai and Oba) uses a static permittivity of 7.4 to 10.5 by axis.", "Only the nearest neighbours are listed, so longer bonds may be left out.", "The remaining notes are on the crystal's structure and ground state.", "The gap of an oxide of Zn, Cd, In or tetravalent Sn in r²SCAN is often half the real one."], "caution": "Some of these results are doubtful; see the notes after them.", "values": {"host_band_gap_eV": 1.92, "stable_charges": [1, 0], "transition_levels": [{"charges": "+1/0", "above_valence_band_eV": 1.85, "below_conduction_band_eV": 0.06, "kind": "shallow donor"}], "formation_energy_with_fermi_level_at_valence_band_top_eV": {"+1": 0.04, "0": 1.89, "-1": 4.01}, "formation_energy_with_fermi_level_in_mid_gap_eV": 1.0, "growth_for_these_energies": {"chemical_potentials_from_elements_at_0_K_eV": {"Cl": -1.43, "O": -0.9}, "in_equilibrium_with": ["elemental Hg", "solid CdO from the Materials Project", "solid Hg₃OCl from the Materials Project"]}}, "structure": {"cell": {"a": 3.49, "c": 18.682}, "sites": [["Hg", "3a", 0, 0, 0], ["Cd", "3b", 0, 0, 0.5], ["O", "6c", 0, 0, 0.1057]], "relaxed_in": "r²SCAN", "starting_structure": "a calculated one from the Materials Project"}, "ground_state": {"method": "r²SCAN", "program": "our DFT code", "energy_above_hull_meV_per_atom": 0, "magnetic_order": "none"}, "notes_on_the_results": {"notes": ["Aligned by the mean electrostatic potential, HSE06's valence-band top lies 0.70 eV below r²SCAN's, and its conduction-band bottom 0.35 eV above r²SCAN's, whose gap is 0.87 eV with the supercell's settings. These values leave out spin–orbit coupling, which widens the ground state's gap by 0.04 eV. Unless it is said below, a deep level stays put while those edges move, so its depth changes by that edge's shift.", "The formation energies and levels are from single points in our DFT code with r²SCAN, at the same k-point, on the structures that VASP relaxed: the perfect cell's and the defect's at charges of +1, 0 and −1. The elements' energies are our DFT code's too, as the chemical potentials are. The structures, the spins, the orbitals that decide which states count and the band masses are VASP's. So are r²SCAN's own gap and band edges above.", "The level (+1/0) is shallow: no deeper state of its electron was found by a search that began in PBEsol, and a hydrogen-like model with a calculated band mass of 0.33 free-electron masses binds it by roughly 0.065 eV. No negative state was found to be stable in the gap (though the crossing (+1/−1) lies only 0.07 eV inside the conduction band).", "At a charge of +1, it has 1 Hg at 2.26 Å and 3 Cd at 2.68 Å, where O had 1 Hg at 1.97 Å and 3 Cd at 2.31 Å.", "At a charge of −1 it or the atoms near it can rearrange, but the best such structure that was found misses being stable by 0.21 eV where it comes nearest: it has 3 Hg at 2.58 to 2.99 Å, 2 Cd at 2.64 Å and 3 O at 2.93 to 3.14 Å, where O had 1 Hg at 1.97 Å, 3 Cd at 2.31 Å and 1 O at 3.04 Å (of which 1 Cd is now 3.73 Å away), and lies 1.4 Å off the site, and one Hg atom has moved 1.1 Å off its site.", "By these energies the crystal can't form from O₂ at 1000 K and 1 bar (−1.10 eV for O), so the growth that needs the least of that gas is taken, whether or not it is the best.", "At a charge of −1 the extra electrons spread widely from each of the search's usual starting structures that settled in PBEsol, whose conduction band lies too low. So four distorted starting structures were relaxed again at a k-point where that band lies 0.75 eV higher. The lowest structure that kept those electrons localised was relaxed in r²SCAN at the usual k-point, and kept them there too.", "The supercell's shape and volume were held, and the strain around this Cl reaches its images, so the formation energies may be too high or too low."]}, "run_times": {"this_property": ["Our DFT code, HSE06 single point (4 atoms, 256 k-points): 15 s on 16 vCPUs (AMD EPYC).", "Our DFT code, r²SCAN single point with band energies (4 atoms, 432 k-points, bands at 4 k-points): 5 s on 4 vCPUs (AMD EPYC).", "Our DFT code, r²SCAN DFPT Γ-point phonons, permittivity and Born charges with their ground state (4 atoms, 432 k-points, 1,372-point k-mesh for the density and further k-points of its own for the field's response): 41 s on 16 vCPUs (AMD EPYC).", "pydefect, finite-size charge corrections, 12 runs: 2 to 3 s each on 4 vCPUs, summing to 25 s.", "Our DFT code, r²SCAN single point, 4 runs (48 atoms, 1 k-point): from 35 s (charged cell) to 86 s (spin-polarised) on 4 vCPUs (Intel Xeon), summing to 3.4 min.", "Its runs, timed or not, include those on the perfect crystal, and any on an element, but not those behind its hull of competing phases."]}}